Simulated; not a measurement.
{"formula": "CaTiO3", "space_group": "Pm-3m", "property": "relaxed structure and ground state", "method": {"name": "r²SCAN", "program": "dft", "in_general": "The crystal is relaxed with density functional theory in a plane-wave PAW code, using r²SCAN, a meta-GGA functional, with spin. DFT starts from a learned potential's guess (PET-MAD or PET-OMat) where that lies near the starting structure, and from the starting structure too where the guess goes far. A few collinear magnetic orders are tried wherever a moment survives, and the relaxation keeps the starting symmetry unless such an order lowers it. All this is at 0 K, for perfectly ordered crystals, without zero-point energy, spin–orbit coupling, a Hubbard U or long-range dispersion forces."}, "values": {"volume_Å3_per_atom": 11.43, "density_g_per_cm3": 3.95, "formation_energy_eV_per_atom": -3.381, "cohesive_energy_eV_per_atom": 6.44, "band_gap_eV": 2.33, "least_direct_gap_eV": 2.8, "magnetic_order": "none"}, "structure": {"cell": {"a": 3.852}, "sites": [["Ca", "1a", 0, 0, 0], ["Ti", "1b", 0.5, 0.5, 0.5], ["O", "3c", 0, 0.5, 0.5]], "relaxed_in": "r²SCAN", "starting_structure": "a calculated one from the Materials Project", "before_relaxation": {"space_group": "Pm-3m", "cell": {"a": 3.889}, "sites": [["Ca", "1a", 0, 0, 0], ["Ti", "1b", 0.5, 0.5, 0.5], ["O", "3c", 0, 0.5, 0.5]]}}, "notes_on_the_results": {"notes": ["Relaxed CaTiO₃: space group Pm-3m, 5 atoms in the primitive cell, 11.43 Å³ per atom, 3.95 g/cm³", "Neighbours: Ca has 12 O at 2.72 Å [CaO₁₂ cuboctahedron]. Ti has 6 O at 1.93 Å [TiO₆ octahedron]. O has 2 Ti at 1.93 Å (180° apart) and 4 Ca at 2.72 Å. The shortest Ca–Ti distance is 3.34 Å, Ca–Ca 3.85 Å and Ti–Ti 3.85 Å.", "Formation energy: −3.381 eV per atom, from fcc Ca (space group Fm-3m), ω-Ti (space group P6/mmm, lower in r²SCAN than its usual form) and O₂ molecules.", "Cohesive energy: 6.44 eV per atom, from free atoms. The elements' own are Ca 2.08, Ti 4.68, O 2.84. The calculated values leave out spin–orbit coupling, which lowers the cohesive energy of this crystal by 0.01 eV per atom, to 6.43. That estimate has only the changes in the elements' own cohesive energies.", "Magnetism: no moments survive from a start with parallel spins.", "Band gap (r²SCAN): 2.33 eV, indirect, from R to Γ. The least direct gap is 2.80 eV, at Γ."], "on_the_method": {"caveats": ["At room temperature the crystal is orthorhombic, so a measurement may be of that form and not of this one."]}}, "run_times": {"this_calculation": ["r²SCAN single point, 2 runs (5 atoms): 3 s (256 k-points, spin-polarised) and 5 s (686 k-points) on 4 vCPUs (AMD EPYC).", "r²SCAN relaxation (5 atoms, 256 k-points, 4 steps): 3 s on 4 vCPUs (AMD EPYC).", "r²SCAN single point with band energies, 2 runs (5 atoms, 256 k-points): 2 s (bands at 4 k-points) and 5 s (bands at 44 k-points) on 4 vCPUs (AMD EPYC).", "Together these used 72 vCPU-seconds."]}}